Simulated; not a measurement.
{"formula": "In2Se", "space_group": "C2/m", "property": "optical response and colour of a metal", "method": {"name": "r²SCAN+rVV10", "program": "dft", "known_error": "In our tests on 21 metals, its reflectance near 633 nm missed the measured one by 4 percentage points in the median, but by 19 to 28 in copper, TiN and AuAl₂, and in an earlier test by 38 in VN."}, "notes": ["The spectrum is that of independent particles, without local fields or spin–orbit coupling. The free electrons' damping isn't calculated, but taken as 0.1 eV. The transitions between bands are smeared by 0.1 eV, and their lifetimes, which would smooth peaks and dips, are left out.", "A reflectance is a flat surface's at normal incidence, and the colour is that of its mirror reflection in daylight. They and ε are means over polarisations. The film is free-standing and has that mean ε, and the sunlight is AM1.5G. The sphere is far smaller than the wavelength, and a value for a range is a mean over photon energy.", "The lowest plasmon is taken as the first energy at which ε₁ rises through zero with an ε₂ under 2, or under 5 if that zero is sharp. The strongest peak of energy loss can lie far higher. Over 8 eV ε₁ often grazes zero, so the plasmon can be many eV wide, and another zero could have counted. Its energy hasn't been tested against measurement."], "caution": "The crystal's structure or ground state is in some doubt; see the notes after the results.", "values": {"unscreened_plasma_energy_of_free_electrons_eV": 3.5, "least_unscreened_plasma_energy_over_polarisations_eV": 3.31, "polarisation_of_plasmon_and_onset": "in the direction in which the crystal conducts best", "lowest_plasmon_eV": 13.23, "interband_onset_eV": null, "reflectance_percent": {"450 nm": 58, "550 nm": 55, "633 nm": 50, "650 nm": 50}, "permittivity_at_633_nm": {"ε1": 11, "ε2": 21}, "interband_ε2": {"0.5 eV": 15, "0.75 eV": 20, "1 eV": 19, "1.25 eV": 20, "1.5 eV": 21, "2 eV": 21, "3 eV": 20, "5 eV": 4.6}, "colour_CIELAB": {"L*": 79, "a*": -3, "b*": -4, "C*": 5}, "sunlight_absorbed_by_an_opaque_piece_percent": 47, "daylight_through_a_10_nm_film_percent": 17, "width_of_hyperbolic_range_eV": 0.0, "absorption_of_a_small_sphere_in_water_um2_per_um3": {"400 to 700 nm": 10, "700 to 1350 nm": 4.6}, "mean_interband_ε2_from_800_to_2500_nm": 19}, "structure": {"cell": {"a": 12.519, "b": 4.053, "c": 7.802, "beta": 125.76}, "sites": [["In", "4i", 0.0796, 0, 0.4071], ["In", "4i", 0.2318, 0, 0.2142], ["Se", "4i", 0.4083, 0, 0.1119]], "relaxed_in": "r²SCAN+rVV10", "starting_structure": "a calculated one from the Alexandria database"}, "ground_state": {"method": "r²SCAN+rVV10", "program": "dft", "energy_above_hull_meV_per_atom": 55, "magnetic_order": "none"}, "notes_on_the_results": {"notes": ["The free electrons' plasma energy is 3.50 eV (3.8 nearly perpendicular to the bc plane, 3.4 along b and 3.3 at 5° from c). The plasmon is given for light polarised in the direction in which the crystal conducts best. That polarisation's ε₁ first rises through zero at 0.63 eV, but with an ε₂ of 25 that is too damped to count as a plasmon. The lowest zero that is sharp, or has little loss, is the plasmon at 13.23 eV.", "Up to 8 eV, the mean ε₂ of the transitions between bands has a local peak of 27 at 2.4 eV. For light polarised in the direction in which the crystal conducts best, the ε₂ of the transitions between bands is already over 1 at 0.3 eV, the lowest energy that is looked at, so no onset is given. A clear window, in which it stays under 1 just above the plasmon, is looked for only where the plasmon lies under 5 eV.", "At 633 nm, depending on the polarisation, the reflectance runs from 46 to 54%, a contrast of 8 points.", "The absorption of a small sphere of it in water has no strong, clear peak between 0.5 and 5 eV, but rises to 109 μm² per μm³ by 5 eV. The sphere's plasmon needs ε₁ near −3.5 and a small ε₂.", "From 2.30 eV to 2.70 eV, ε₁ is negative for one polarisation and positive for another, and that is the widest of several such stretches. But to count as hyperbolic it has to be larger in size than ε₂ in both, and no such range is 0.05 eV wide. Within that stretch it comes nearest at 2.49 eV, where ε is −5.1 + 22i at 10° from a and 6.3 + 26i nearly perpendicular to the ab plane.", "The remaining notes are on the crystal's structure and ground state.", "Another structure of this formula, one from Alexandria in space group P-3m1, lies 7 meV per atom below the crystal."]}, "run_times": {"this_property": ["r²SCAN+rVV10 single point with independent-particle optics (6 atoms, 432 k-points, 216-point k-mesh for the optics, 88 bands, k·p interpolation between the k-points): 28 s on 16 vCPUs (AMD EPYC)."]}}